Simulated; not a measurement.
{"formula": "MgZrPt", "space_group": "Pnma", "property": "plasma frequency and Fermi velocity", "method": {"name": "r²SCAN", "program": "The DFT code and BoltzTraP2 26.3.1", "known_error": "In our tests on 28 metals, its plasma frequencies missed the measured ones by 13% in the median and were mostly too high, most of all in the magnets Fe and FeSn, at 1.7 and 2.6 times the measured."}, "notes": ["BoltzTraP2 interpolated the bands from 1056 irreducible k-points. The sums over the Fermi surface are at 300 K, without spin–orbit coupling. The plasma frequency is Drude's, unscreened. All electrons are taken to have one mean free path λ, which isn't calculated. Correlations that make electrons heavier are left out."], "values": {"plasma_frequency_eV": 3.11, "rms_fermi_velocity_1e5_m_per_s": 3.35, "resistivity_times_mean_free_path_1e-16_ohm_m2": 19.0, "lowest_plasma_frequency_eV": 2.99, "highest_plasma_frequency_eV": 3.31, "resistivity_times_mean_free_path_along_best_axis_1e-16_ohm_m2": 16.8, "resistivity_times_mean_free_path_along_worst_axis_1e-16_ohm_m2": 20.6}, "structure": {"cell": {"a": 6.525, "b": 4.355, "c": 8.072}, "sites": [["Mg", "4c", 0.1381, 0.25, 0.0624], ["Zr", "4c", 0.0244, 0.25, 0.6738], ["Pt", "4c", 0.2267, 0.25, 0.3873]], "relaxed_in": "r²SCAN", "starting_structure": "a calculated one from the Alexandria database"}, "ground_state": {"method": "r²SCAN", "program": "dft", "energy_above_hull_meV_per_atom": 36, "magnetic_order": "none"}, "notes_on_the_results": {"notes": ["The plasma frequency is 3.31 eV along b, 3.03 along c and 2.99 along a, with a root mean square of 3.11. On their own k-mesh, these sums have 0.63 states per eV and atom at the Fermi level.", "The resistivity times λ is 16.8 × 10⁻¹⁶ Ω m² along b, 20.1 along a and 20.6 along c, with a harmonic mean of 19.0.", "The remaining notes are on the crystal's structure and ground state.", "The crystal lies 36 meV per atom above another structure of this formula, one built by analogy with a form of CaPtGa, in space group Pnma too but with its atoms arranged differently."]}, "run_times": {"this_property": ["r²SCAN single point with band energies, 7 runs (12 atoms, 200 k-points): from 12 s (bands at 69 k-points) to 32 s (bands at 1,056 k-points) on 16 vCPUs (AMD EPYC), summing to 2.1 min.", "BoltzTraP2, band interpolation and Boltzmann transport, 4 runs (12 atoms, 8 bands): from 4 s (69 irreducible k-points) to 8 s (1,056 irreducible k-points) on 4 vCPUs (AMD EPYC), summing to 20 s.", "Together these used 35 vCPU-minutes."]}}